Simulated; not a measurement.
{"subject": "A step of wet etching: the Si–O bond of Si(OSiH₃)₂(CH₃)–OSiH₃, attacked in water by H₂SO₄, with 3 further water molecules", "context": "The cluster is a free molecule that stands for one site of a low-k organosilicate, with no lattice to hold it. The etchant is met in hot sulfuric acid. Clusters and etchants are crossed systematically, so this needn't be a workable etch, and one step's rate isn't a film's etch rate.", "cluster_smiles": "C[Si:1](O[SiH3])(O[SiH3])[O:2][SiH3]", "etchant_smiles": "[OH:3]S(O)(=O)=O", "numbered_atoms": "1 is the centre, 2 leaves it, and 3 or an atom like it attacks. Protons on N, O, S and halogens are free to move, so the names are of the starting forms.", "total_charge": 0, "method": {"search": "A learned potential (OrbMol-v2), with a correction for the solvent that we fitted to DFT, searched at random for the complexes, intermediates and saddles, with protons passing directly or by way of the other molecules. It kept only paths on which the named etchant breaks the named bond, though a water may bind the centre too, and which leave the cluster's other bonds whole. So an attack by another of the molecules, on another bond or on a capping group may be faster. Most of that search ran on a quicker network that we taught to copy the potential, which then refined the lowest. All structures are closed shells, so no path by way of radicals, or of the solid's own electrons and holes, was searched.", "structures_and_vibrations": "B3LYP-D4 in PySCF, in a C-PCM continuum of water with SMD's radii (but at least 2 Å for metals), then converged the lowest candidates, followed each saddle downhill to both its ends by relaxations in short steps, and gave the vibrations, by differences of its forces. Its basis is def2-SVP on H to F, and def2-TZVP on heavier atoms without the main groups' f functions, with diffuse functions on N, chalcogens and halogens. Every structure, vibration and energy here is from DFT or beyond. ", "energies": "Final energies are single points by PySCF, in the def2-TZVPD basis with density fitting, in SMD's continuum of water at 25 °C, with SMD18's radii for Br and I and at least 2 Å for each metal. Elements past Kr have def2's scalar-relativistic core potentials, and there is no other relativity, no spin–orbit coupling and no counterpoise correction. The second continuum is C-PCM, with 1.2 times the van der Waals radii (1.32 Å for H, and at least 2.4 Å for metals) and no surface tensions. The values in a vacuum are on the same structures. There most ions with two or more negative charges don't bind their last electrons, which only the basis holds in. CCSD(T) is a composite estimate of its basis limit in a vacuum, with ωB97M-V's solvation energy added: Hartree–Fock in quadruple zeta, MP2's correlation extrapolated from triple and quadruple zeta (both by PySCF), and Psi4's DLPNO-CCSD(T) less its local MP2 in triple zeta, with its normal cut-offs, but for a tight one on pairs and looser ones on triples. The bases are jun-cc-pV(n+d)Z for H, B to F and Al to Cl, cc-pwCVnZ for the d block, and aug-cc-pwCVnZ less its highest diffuse shell for the heavier p block, with core potentials from Cu on. The d block's outer cores and the heavier p block's d shells are correlated, and other cores are frozen. On 14 small reactions of ours, the local approximation was 0.014 eV (0.6% of their mean size) from canonical CCSD(T) on average, and at most 0.04 eV (3%), and bound every complex a little too weakly.", "charges_and_bond_orders": "Charges, Wiberg's bond orders (both in intrinsic atomic orbitals) and frontier levels are ωB97M-V's in SMD. Atoms are numbered by their lines in that point's own structure, and angles are in degrees.", "free_energies": "A free energy adds to each method's energy the zero-point and thermal terms of a rigid rotor and harmonic oscillator, with Grimme's free-rotor entropy for soft modes, at 1 mol/L. Each state is the lowest arrangement that was found for it, with no symmetry number or entropy of conformers, so values are for one bond. Changes of conformer and of hydrogen bonds, the moves of protons away from an intermediate's centre or within the reactants' and products' complexes, and a metal's uptake of water are all taken to be fast.", "barriers_and_rates": "The barrier is the largest rise in free energy along the path, from the separate reactants, their complex, or any intermediate that is reached before that rise's top. B3LYP-D4, with estimated thermal terms, judges which minima off the path are so reached. But where such a minimum seemed deep enough to raise the barrier, and its way in lay within about 30 kJ/mol of that top, ωB97M-V at 25 °C settles it for all methods. Every method's barrier is along the path that is lowest by ωB97M-V, which needn't be its own lowest. Rates are Eyring's, with no tunnelling or recrossing. The continuum is that of pure water at 25 °C at every temperature, which is a rough stand-in for a hot or concentrated bath, and its own entropy is counted in the energy. Bringing molecules together costs a gas's entropy here, so a barrier from the separate reactants probably grows too fast with temperature, by roughly 15 kJ/mol in 100 K, and these rates give no reliable activation energy."}, "known_errors": "These calculations missed their check against measurements, in every method. On 31 measured rates of molecules in water, ωB97M-V's barriers are 13 kJ/mol (17%) off on average, which is over a hundredfold in rate. It orders 49 of 53 clearly different pairs of molecules' rates rightly, but its differences are about as far off as the measured ones are large. Against 19 etch rates of Si, Ge and their compounds, each taken as one site's barrier, it's 27 kJ/mol (30%) off, and orders only 16 of 21 clear pairs rightly, so it doesn't predict selectivities. Its 22 activation energies are 30 kJ/mol (51%) too low on average. No molecule tested an oxidation, fluoride's attack on Si, or any bond of Si or Ge but Si–O, and nothing tested HfO₂, ZrO₂, a low-k film or any III–V compound but AlN. For Si–O bonds, ωB97M-V's barriers are 13 kJ/mol (19%) too high on average for four methylsiloxanes with H₃O⁺ and OH⁻, but 30 (30%) too low against six etch rates of silica. In our own tests, three new searches in place of the one, with an earlier and less thorough way of following them up, moved 102 barriers by 4 kJ/mol (6%) on average, 13 of them by over 10, and by at most 26. Converging and vibrating the structures again in a triple-zeta basis on every atom moved 21 smaller cases' barriers by 1.2 kJ/mol (1.4%) on average, and by at most 4. The forces leave out the grid's response. Adding it, on a finer grid, moved 34 structures' free energies by 0.3 kJ/mol on average (0.4% of a typical barrier), and by at most 3.", "separate_reactants": {"about": "The zero of every level is the cluster alone at 1 mol/L, and the etchant together with its waters at 1 mol/L, each in the continuum. That leaves out the coming together of HSO₄⁻ and H₃O⁺ from a dilute bath, whose free energy is +21 kJ/mol by ωB97M-V at 1 mol/L, from three waters round each.", "cluster": {"centre": "Si2", "centre's_charge": 1.84, "centre's_neighbours": [{"atoms": "Si2–O7", "group": "O(Si), which leaves", "length_ang": 1.637, "bond_order": 0.72, "charge": -1.01, "hydrogen_bonds_accepted": 0}, {"atoms": "Si2–C1", "group": "CH₃", "length_ang": 1.834, "bond_order": 0.82, "charge": -0.93, "angle_from_the_leaving_atom": 111}, {"atoms": "Si2–O3", "group": "O(Si)", "length_ang": 1.637, "bond_order": 0.72, "charge": -1.01, "hydrogen_bonds_accepted": 0, "angle_from_the_leaving_atom": 108}, {"atoms": "Si2–O5", "group": "O(Si)", "length_ang": 1.637, "bond_order": 0.72, "charge": -1.01, "hydrogen_bonds_accepted": 0, "angle_from_the_leaving_atom": 108}], "highest_filled_eV": -10.901, "lowest_empty_eV": 0.839}, "etchant_with_its_waters": {"molecules": "HSO₄⁻ + H₃O⁺ + 2 H₂O", "highest_filled_eV": -10.471, "imaginary_modes_counted_as_real_per_cm": ["7i"]}}, "mechanism": "associative: the centre takes a new group, and the bond breaks afterwards", "lowest_path_found": [{"point": "the reactants' complex", "molecules": "Si₄CH₁₂O₃ + HSO₄⁻ + H₃O⁺ + 2 H₂O", "free_energy_at_25_C_kJ_per_mol": {"ωB97M-V": 34.6, "PBE0-D3(BJ)": 30.6, "r²SCAN-D4": 32.5, "LC-ωPBE-D3(BJ)": 33.0, "ωB97M-V in C-PCM": 33.9}, "energy_without_thermal_terms_by_ωB97M-V_kJ_per_mol": -39.2, "centre": "Si2", "centre's_charge": 1.82, "centre's_neighbours": [{"atoms": "Si2–O7", "group": "O(Si), which leaves", "length_ang": 1.639, "bond_order": 0.73, "charge": -0.99, "hydrogen_bonds_accepted": 1}, {"atoms": "Si2–C1", "group": "CH₃", "length_ang": 1.834, "bond_order": 0.82, "charge": -0.94, "angle_from_the_leaving_atom": 112}, {"atoms": "Si2–O3", "group": "O(Si)", "length_ang": 1.638, "bond_order": 0.73, "charge": -1.0, "hydrogen_bonds_accepted": 1, "angle_from_the_leaving_atom": 107}, {"atoms": "Si2–O5", "group": "O(Si)", "length_ang": 1.651, "bond_order": 0.7, "charge": -0.99, "hydrogen_bonds_accepted": 1, "angle_from_the_leaving_atom": 106}]}, {"point": "saddle 1", "what": "Between the two ends of its descents, Si2–O13 forms and H34 moves from O15 to O7.", "unstable_mode_per_cm": "219i", "that_mode_mostly_changes": ["O15–H34", "O7–H34"], "free_energy_at_25_C_kJ_per_mol": {"ωB97M-V": 82.3, "PBE0-D3(BJ)": 88.4, "r²SCAN-D4": 87.8, "LC-ωPBE-D3(BJ)": 82.5, "ωB97M-V in C-PCM": 80.1}, "energy_without_thermal_terms_by_ωB97M-V_kJ_per_mol": 17.5, "centre": "Si2", "centre's_charge": 1.78, "centre's_neighbours": [{"atoms": "Si2–O7", "group": "OH(Si), which leaves", "length_ang": 1.809, "bond_order": 0.47, "charge": -0.87, "hydrogen_bonds_accepted": 0}, {"atoms": "Si2–C1", "group": "CH₃", "length_ang": 1.843, "bond_order": 0.83, "charge": -0.9, "angle_from_the_leaving_atom": 99}, {"atoms": "Si2–O3", "group": "O(Si)", "length_ang": 1.635, "bond_order": 0.73, "charge": -1.0, "hydrogen_bonds_accepted": 0, "angle_from_the_leaving_atom": 91}, {"atoms": "Si2–O5", "group": "O(Si)", "length_ang": 1.624, "bond_order": 0.75, "charge": -1.0, "hydrogen_bonds_accepted": 0, "angle_from_the_leaving_atom": 96}, {"atoms": "Si2–O13", "group": "O(S)", "length_ang": 2.203, "bond_order": 0.24, "charge": -0.95, "hydrogen_bonds_accepted": 0, "angle_from_the_leaving_atom": 173}], "other_changing_bonds": [{"atoms": "O7–H34", "length_ang": 1.13, "bond_order": 0.49}, {"atoms": "O15–H34", "length_ang": 1.302, "bond_order": 0.33}]}, {"point": "intermediate 1", "what": "an adduct", "molecules": "Si₄CH₁₄SO₇ + 3 H₂O", "free_energy_at_25_C_kJ_per_mol": {"ωB97M-V": 76.5, "PBE0-D3(BJ)": 83.1, "r²SCAN-D4": 83.6, "LC-ωPBE-D3(BJ)": 76.2, "ωB97M-V in C-PCM": 69.5}, "energy_without_thermal_terms_by_ωB97M-V_kJ_per_mol": 9.3, "centre": "Si2", "centre's_charge": 1.77, "centre's_neighbours": [{"atoms": "Si2–O7", "group": "OH(Si), which leaves", "length_ang": 1.946, "bond_order": 0.36, "charge": -0.84, "hydrogen_bonds_accepted": 0}, {"atoms": "Si2–C1", "group": "CH₃", "length_ang": 1.849, "bond_order": 0.83, "charge": -0.9, "angle_from_the_leaving_atom": 93}, {"atoms": "Si2–O3", "group": "O(Si)", "length_ang": 1.648, "bond_order": 0.7, "charge": -1.0, "hydrogen_bonds_accepted": 0, "angle_from_the_leaving_atom": 84}, {"atoms": "Si2–O5", "group": "O(Si)", "length_ang": 1.632, "bond_order": 0.73, "charge": -1.0, "hydrogen_bonds_accepted": 0, "angle_from_the_leaving_atom": 90}, {"atoms": "Si2–O13", "group": "O(S)", "length_ang": 1.899, "bond_order": 0.42, "charge": -0.93, "hydrogen_bonds_accepted": 0, "angle_from_the_leaving_atom": 172}]}, {"point": "saddle 2", "what": "Between the two ends of its descents, Si2–O7 breaks and H29 moves from O13 to O16.", "unstable_mode_per_cm": "85i", "that_mode_mostly_changes": ["Si2–O7"], "free_energy_at_25_C_kJ_per_mol": {"ωB97M-V": 78.1, "PBE0-D3(BJ)": 85.9, "r²SCAN-D4": 84.2, "LC-ωPBE-D3(BJ)": 80.3, "ωB97M-V in C-PCM": 70.9}, "energy_without_thermal_terms_by_ωB97M-V_kJ_per_mol": 13.1, "centre": "Si2", "centre's_charge": 1.78, "centre's_neighbours": [{"atoms": "Si2–O7", "group": "OH(Si), which leaves", "length_ang": 2.273, "bond_order": 0.2, "charge": -0.87, "hydrogen_bonds_accepted": 0}, {"atoms": "Si2–C1", "group": "CH₃", "length_ang": 1.841, "bond_order": 0.83, "charge": -0.91, "angle_from_the_leaving_atom": 88}, {"atoms": "Si2–O3", "group": "O(Si)", "length_ang": 1.623, "bond_order": 0.75, "charge": -1.0, "hydrogen_bonds_accepted": 0, "angle_from_the_leaving_atom": 84}, {"atoms": "Si2–O5", "group": "O(Si)", "length_ang": 1.635, "bond_order": 0.72, "charge": -1.0, "hydrogen_bonds_accepted": 0, "angle_from_the_leaving_atom": 79}, {"atoms": "Si2–O9", "group": "O(S)", "length_ang": 1.786, "bond_order": 0.51, "charge": -0.93, "hydrogen_bonds_accepted": 0, "angle_from_the_leaving_atom": 173}], "other_changing_bonds": [{"atoms": "O13–H29", "length_ang": 1.088, "bond_order": 0.56}, {"atoms": "O16–H29", "length_ang": 1.374, "bond_order": 0.28}]}, {"point": "the products' complex", "molecules": "Si₃CH₉SO₆⁻ + SiH₄O + H₃O⁺ + 2 H₂O", "free_energy_at_25_C_kJ_per_mol": {"ωB97M-V": 33.0, "PBE0-D3(BJ)": 32.0, "r²SCAN-D4": 32.9, "LC-ωPBE-D3(BJ)": 32.2, "ωB97M-V in C-PCM": 29.4}, "energy_without_thermal_terms_by_ωB97M-V_kJ_per_mol": -34.5, "centre": "Si2", "centre's_charge": 1.82, "centre's_neighbours": [{"atoms": "Si2–O7", "group": "OH(Si), which leaves", "length_ang": 3.941, "bond_order": 0, "charge": -0.88, "hydrogen_bonds_accepted": 1}, {"atoms": "Si2–C1", "group": "CH₃", "length_ang": 1.829, "bond_order": 0.84, "charge": -0.92}, {"atoms": "Si2–O3", "group": "O(Si)", "length_ang": 1.622, "bond_order": 0.75, "charge": -1.0, "hydrogen_bonds_accepted": 0}, {"atoms": "Si2–O5", "group": "O(Si)", "length_ang": 1.619, "bond_order": 0.76, "charge": -1.0, "hydrogen_bonds_accepted": 0}, {"atoms": "Si2–O9", "group": "O(S)", "length_ang": 1.694, "bond_order": 0.63, "charge": -0.94, "hydrogen_bonds_accepted": 1}]}], "barrier": {"at_25_C_kJ_per_mol": {"ωB97M-V": 82.3, "PBE0-D3(BJ)": 88.4, "r²SCAN-D4": 87.8, "LC-ωPBE-D3(BJ)": 82.5, "ωB97M-V in C-PCM": 80.1}, "range_over_the_methods_kJ_per_mol": 8.3, "that_range_as_percent_of_ωB97M-V's_barrier": 10, "by_ωB97M-V_it_runs": "from the separate reactants to saddle 1", "its_parts_by_ωB97M-V_kJ_per_mol": {"energy_in_a_vacuum": 9.4, "the_continuum": 8.1, "zero_point_energy": 3.1, "thermal_enthalpy": -0.5, "minus_T_times_entropy": 62.3}, "the_same_rise_by_the_structures'_B3LYP-D4_kJ_per_mol": 80.5}, "rates": [{"celsius": 25, "barrier_by_ωB97M-V_kJ_per_mol": 82.3, "log10_of_the_rate_per_second_with_1_mol_per_L_of_etchant_with_its_parts_together": {"ωB97M-V": -1.6, "PBE0-D3(BJ)": -2.7, "r²SCAN-D4": -2.6, "LC-ωPBE-D3(BJ)": -1.7, "ωB97M-V in C-PCM": -1.2}}, {"celsius": 80, "barrier_by_ωB97M-V_kJ_per_mol": 93.4, "log10_of_the_rate_per_second_with_1_mol_per_L_of_etchant_with_its_parts_together": {"ωB97M-V": -0.9, "PBE0-D3(BJ)": -1.9, "r²SCAN-D4": -1.8, "LC-ωPBE-D3(BJ)": -1.0, "ωB97M-V in C-PCM": -0.6}}, {"celsius": 160, "barrier_by_ωB97M-V_kJ_per_mol": 109.2, "log10_of_the_rate_per_second_with_1_mol_per_L_of_etchant_with_its_parts_together": {"ωB97M-V": -0.2, "PBE0-D3(BJ)": -1.0, "r²SCAN-D4": -0.9, "LC-ωPBE-D3(BJ)": -0.2, "ωB97M-V in C-PCM": 0.0}}], "net_reaction": {"about": "That bond's reaction with the neutral reagent, between separate molecules in the continuum with no explicit water, each at 1 mol/L but for water, which is pure. Against eight measured equilibria, ωB97M-V's net reactions are 28 kJ/mol (109%) too favourable for the four in which HF replaces a borate's OH, and 6 (47%) off on average for the rest.", "smiles": "C[Si](O[SiH3])(O[SiH3])O[SiH3] + O=S(=O)(O)O >> C[Si](O[SiH3])(O[SiH3])OS(=O)(=O)O + O[SiH3]", "free_energy_at_25_C_kJ_per_mol": {"ωB97M-V": 14.0, "PBE0-D3(BJ)": 16.8, "r²SCAN-D4": 17.3, "LC-ωPBE-D3(BJ)": 14.2, "CCSD(T)": 15.5, "ωB97M-V in C-PCM": 15.3}, "energy_without_thermal_terms_by_ωB97M-V_kJ_per_mol": 5.3}, "starts_in_the_search": 10032, "series": ["Si(OSiH₃)₂R–OSiH₃, in which what changes is the group R on the centre", "Si–OSiH₃, with OSiH₃ or CH₃ on the centre, in which what changes is the number of CH₃ groups on the centre", "Si(OSiH₃)₂(CH₃)–OSiH₃ with each etchant"], "structures_ang": {"the separate cluster": ["C -0.436 2.514 -1.015", "Si -0.142 0.832 -0.345", "O -1.552 0.116 0.077", "Si -2.288 -0.923 1.121", "O 0.814 0.897 0.982", "Si 1.932 0.108 1.898", "O 0.594 -0.116 -1.459", "Si 0.783 -1.652 -2.021", "H 0.515 2.979 -1.320", "H -0.908 3.155 -0.255", "H -1.099 2.469 -1.893", "H -1.984 -0.538 2.520", "H -1.806 -2.304 0.877", "H -3.748 -0.852 0.884", "H 2.375 1.025 2.972", "H 1.325 -1.108 2.493", "H 3.090 -0.284 1.059", "H -0.543 -2.267 -2.273", "H 1.557 -1.586 -3.281", "H 1.519 -2.465 -1.022"], "the reactants' complex": ["C -0.063 -2.865 1.442", "Si -0.083 -1.207 0.656", "O -0.457 -0.019 1.720", "Si -0.403 0.331 3.345", "O -1.194 -1.117 -0.561", "Si -2.853 -1.292 -0.707", "O 1.360 -0.820 -0.019", "Si 2.492 -1.471 -1.057", "O -0.216 -0.369 -2.968", "S -0.411 1.209 -3.159", "O -1.600 1.562 -2.384", "O 0.809 1.835 -2.626", "O -0.542 1.370 -4.591", "O -1.410 2.344 0.295", "O 0.954 3.045 -0.317", "O 2.564 1.559 1.001", "H -1.050 -3.108 1.866", "H 0.195 -3.637 0.700", "H 0.682 -2.900 2.252", "H 1.001 0.583 3.745", "H -1.222 1.545 3.549", "H -0.954 -0.808 4.113", "H -3.523 -0.115 -0.114", "H -3.262 -2.523 0.006", "H -3.145 -1.398 -2.150", "H 1.851 -2.518 -1.883", "H 3.016 -0.377 -1.898", "H 3.582 -2.059 -0.246", "H -0.528 -0.652 -2.069", "H 2.559 1.674 1.964", "H -1.257 1.528 0.809", "H -1.621 2.032 -0.614", "H 1.614 2.501 0.255", "H 0.002 2.839 0.039", "H 2.161 0.683 0.835", "H 0.952 2.616 -1.232"], "saddle 1": ["C -1.796 0.856 -0.666", "Si -0.631 0.078 0.532", "O -0.913 0.087 2.142", "Si -0.682 1.010 3.492", "O 0.880 -0.226 0.021", "Si 2.312 -0.931 0.406", "O -1.203 -1.635 0.415", "Si -1.809 -2.575 1.686", "O 2.460 2.279 0.740", "S 1.194 2.951 0.500", "O 1.040 3.134 -1.063", "O 1.099 4.299 1.029", "O 0.033 2.138 0.939", "O -0.152 -0.554 -3.323", "O -0.711 -2.653 -1.739", "O 1.837 1.288 -2.665", "H -2.332 0.096 -1.252", "H -2.537 1.459 -0.119", "H -1.257 1.527 -1.349", "H -1.149 0.177 4.626", "H -1.490 2.249 3.441", "H 0.750 1.330 3.687", "H 2.177 -2.404 0.265", "H 3.341 -0.451 -0.543", "H 2.701 -0.620 1.800", "H -2.140 -3.869 1.049", "H -0.775 -2.765 2.722", "H -3.022 -1.941 2.237", "H -0.021 -0.803 -4.252", "H 1.357 2.334 -1.618", "H 0.085 -3.204 -1.659", "H -0.960 -0.014 -3.322", "H -0.477 -1.916 -2.371", "H -0.983 -2.130 -0.577", "H 1.158 0.600 -2.859", "H 2.616 0.802 -2.351"], "intermediate 1": ["C -1.834 0.854 -0.680", "Si -0.585 0.265 0.550", "O -0.929 0.121 2.155", "Si -0.726 0.986 3.548", "O 0.877 -0.204 -0.001", "Si 2.256 -1.012 0.359", "O -1.202 -1.577 0.452", "Si -1.729 -2.503 1.761", "O 2.425 2.261 0.709", "S 1.155 2.897 0.437", "O 0.980 3.035 -1.106", "O 0.971 4.223 0.976", "O 0.003 2.036 0.904", "O -0.054 -0.465 -3.344", "O -0.720 -2.645 -1.799", "O 1.935 1.315 -2.670", "H -2.288 0.034 -1.251", "H -2.635 1.391 -0.147", "H -1.369 1.567 -1.377", "H -1.204 0.115 4.646", "H -1.530 2.230 3.521", "H 0.702 1.312 3.766", "H 2.028 -2.472 0.215", "H 3.305 -0.591 -0.599", "H 2.688 -0.731 1.748", "H -2.047 -3.824 1.172", "H -0.656 -2.652 2.765", "H -2.943 -1.905 2.348", "H 0.042 -0.694 -4.283", "H 1.396 2.266 -1.686", "H 0.055 -3.225 -1.726", "H -0.857 0.081 -3.304", "H -0.439 -1.905 -2.393", "H -1.022 -2.043 -0.454", "H 1.255 0.631 -2.893", "H 2.697 0.827 -2.321"], "saddle 2": ["C 2.014 0.464 -0.170", "Si 0.514 -0.525 -0.575", "O -0.948 0.075 -0.210", "Si -2.334 -0.205 0.628", "O 0.634 -2.144 -0.771", "Si 0.458 -3.271 -1.965", "O 0.500 -1.209 1.592", "Si 0.690 -2.794 2.059", "O 0.472 -0.189 -2.328", "S -0.287 0.825 -3.197", "O -1.699 0.524 -3.185", "O 0.364 0.842 -4.482", "O -0.036 2.194 -2.537", "O 0.469 0.819 3.236", "O 0.168 2.935 1.447", "O -1.481 3.012 -0.722", "H 2.213 0.548 0.904", "H 1.900 1.472 -0.598", "H 2.886 -0.003 -0.656", "H -2.289 0.479 1.940", "H -2.530 -1.660 0.830", "H -3.461 0.335 -0.167", "H -0.855 -3.112 -2.635", "H 0.531 -4.598 -1.314", "H 1.546 -3.142 -2.962", "H -0.419 -3.621 1.536", "H 0.663 -2.821 3.543", "H 1.986 -3.331 1.587", "H -0.709 2.509 -1.742", "H -1.689 3.944 -0.897", "H 0.319 1.590 2.641", "H 0.495 -0.467 2.274", "H 0.102 3.768 1.943", "H 1.049 2.962 1.039", "H -0.924 3.007 0.100", "H -0.310 0.788 3.812"], "the products' complex": ["C 2.051 -0.835 1.506", "Si 1.449 0.598 0.542", "O 0.397 1.516 1.367", "Si -0.187 3.040 1.624", "O 2.660 1.512 -0.023", "Si 3.330 2.412 -1.232", "O -2.176 -0.894 0.946", "Si -2.116 -0.522 2.566", "O 0.611 -0.040 -0.784", "S -0.404 0.749 -1.759", "O 0.195 2.050 -1.980", "O -0.473 -0.102 -2.938", "O -1.668 0.809 -1.027", "O -1.806 -2.963 -0.571", "O -2.444 -2.068 -2.878", "O 0.715 -2.896 -0.998", "H 1.211 -1.467 1.828", "H 2.741 -1.443 0.901", "H 2.589 -0.485 2.401", "H -1.520 3.168 0.998", "H -0.296 3.247 3.085", "H 0.745 4.033 1.039", "H 3.231 1.691 -2.521", "H 2.663 3.730 -1.324", "H 4.757 2.607 -0.883", "H -2.426 0.914 2.759", "H -0.784 -0.831 3.134", "H -3.136 -1.364 3.231", "H -1.985 -0.200 0.261", "H -1.980 -2.215 0.094", "H -0.784 -3.014 -0.681", "H -2.146 -2.624 -1.486", "H -3.320 -1.653 -2.927", "H -1.797 -1.333 -2.986", "H 0.825 -1.924 -1.015", "H 1.275 -3.202 -0.267"]}, "run_times": ["search by a learned potential (OrbMol-v2) plus a model of solvation (36 atoms): 1,063 s on 32 vCPUs (Intel Xeon).", "convergence of saddles, with the descents to their ends, by B3LYP-D4 in C-PCM water, in PySCF, 3 runs (36 atoms): 1,240 to 2,391 s each on 16 vCPUs (AMD EPYC, Intel Xeon).", "relaxation of the lowest candidates by B3LYP-D4 in C-PCM water, in PySCF, 4 runs (36 atoms): 111 to 1,381 s each on 16 vCPUs (AMD EPYC, Intel Xeon).", "vibrations by B3LYP-D4 in C-PCM water, in PySCF, 10 runs (36 atoms): 900 to 1,418 s each on 32 vCPUs (AMD EPYC, Intel Xeon).", "def2-TZVPD single points in PySCF, in four functionals in SMD water, and in ωB97M-V also in C-PCM and a vacuum, 7 runs (36 atoms): 1,146 to 1,583 s each on 8 vCPUs (AMD EPYC, Intel Xeon).", "search by a learned potential (OrbMol-v2) plus a model of solvation, 3 runs (16 to 21 atoms): 353 to 430 s each on 16 vCPUs (AMD EPYC, Intel Xeon).", "relaxation of the lowest candidates by B3LYP-D4 in C-PCM water, in PySCF, 2 runs (20 to 21 atoms): 205 to 451 s each on 8 vCPUs (AMD EPYC).", "vibrations by B3LYP-D4 in C-PCM water, in PySCF, 3 runs (16 to 21 atoms): 191 to 641 s each on 16 vCPUs (AMD EPYC, Intel Xeon).", "relaxation of the lowest candidates by B3LYP-D4 in C-PCM water, in PySCF, 3 runs (6 to 16 atoms): 17 to 214 s each on 4 vCPUs (AMD EPYC).", "search by a learned potential (OrbMol-v2) plus a model of solvation, 2 runs (6 to 7 atoms): 18 to 141 s each on 4 vCPUs (AMD EPYC).", "vibrations by B3LYP-D4 in C-PCM water, in PySCF, 2 runs (6 to 7 atoms): 21 to 86 s each on 4 vCPUs (AMD EPYC).", "def2-TZVPD single points in PySCF, in four functionals in SMD water, and in ωB97M-V also in C-PCM and a vacuum, 5 runs (6 to 21 atoms): 39 to 537 s each on 4 vCPUs (AMD EPYC)."]}